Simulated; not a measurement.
{"formula": "SrPb2MgCl8", "space_group": "P2/m", "property": "refractive index and optical absorption", "method": {"name": "r²SCAN with spin–orbit coupling, by independent particles, with the shift that would give HSE06's gap without the coupling, and without excitons, local fields or phonons", "program": "dft", "known_error": "In our tests it missed 15 measured gaps of compounds of Tl, Pb or Bi by 0.4 eV on average, mostly too low, and eight refractive indices were 4% too high."}, "notes": ["Each transition is smeared by 0.1 eV, which limits how well an onset is placed.", "In our tests on five halides of Tl or Pb, HSE06's gap with the coupling was 0.4 to 1.0 eV narrower than the measured one.", "The remaining notes are on the crystal's structure and ground state.", "Without spin–orbit coupling, the gap in r²SCAN+rVV10 of a halide of Tl or Pb is typically about 10% too narrow.", "With spin–orbit coupling a gap in r²SCAN+rVV10 is usually too narrow, so it needn't be nearer the real one than the gap without."], "values": {"refractive_index_at_long_wavelengths": 1.89, "electronic_permittivity": 3.58, "refractive_index_at_589_nm": 1.95, "refractive_index_at_589_nm_by_polarisation": {"at 27° from c": 1.93, "at 27° from a": 1.95, "along b": 1.97}, "birefringence_at_long_wavelengths": 0.036, "birefringence_at_589_nm": 0.04, "abbe_number": 21, "onset_of_direct_absorption_at_1_per_μm_eV": 4.18, "onset_above_band_gap_eV": 0.26, "onset_of_direct_absorption_at_10_per_μm_eV": 4.37, "direct_absorption_at_589_nm_per_μm": 0, "efficiency_of_an_ideal_solar_cell_0.5_μm_thick_by_direct_absorption_percent": 0.0}, "structure": {"cell": {"a": 6.307, "b": 8.394, "c": 6.526, "beta": 90.26}, "sites": [["Sr", "1a", 0, 0, 0], ["Pb", "2l", 0.5, 0.2653, 0.5], ["Mg", "1b", 0, 0.5, 0], ["Cl", "2m", 0.2531, 0, 0.6389], ["Cl", "2n", 0.2211, 0.5, 0.6781], ["Cl", "4o", 0.2315, 0.279, 0.1402]], "relaxed_in": "r²SCAN+rVV10", "starting_structure": "a calculated one from the Alexandria database"}, "ground_state": {"method": "r²SCAN+rVV10", "program": "dft", "energy_above_hull_meV_per_atom": 77, "magnetic_order": "none"}, "notes_on_the_results": {"notes": ["Every transition is moved up by 0.52 eV, which without the coupling would make the least direct gap 4.64 eV, as in HSE06. The coupling narrows r²SCAN's least direct gap by 0.72 eV, to 3.40 eV, which the shift makes 3.92 eV. It narrows r²SCAN's band gap by 0.72 eV, and the same change turns the 4.64 eV in HSE06 into 3.92 eV.", "The polarisations' onsets lie close together: their spread, from where one reaches 1 per μm to where all do, is 0.07 eV.", "Up to 11 eV, the mean ε₂, smoothed by 0.1 eV, has peaks of 3.1 at 4.7 eV, 4.1 at 6.0 eV and 4.5 at 6.8 eV.", "Without the coupling, by the same functional and shift, absorption would reach 1 per μm at 4.92 eV, which is 0.28 eV above its band gap of 4.64 eV; the spread between polarisations would be 0.13 eV; the index at 589 nm would be 1.91; the Abbe number would be 25.8; a film's efficiency would be 0.0%."]}, "run_times": {"this_property": ["r²SCAN single point, 2 runs (12 atoms): 14 s (36 k-points) and 25 s (108 k-points) on 4 vCPUs (Intel Xeon).", "r²SCAN single point with band energies (12 atoms, 36 k-points, bands at 90 k-points): 16 s on 16 vCPUs (Intel Xeon).", "r²SCAN single point with band energies, 2 runs (12 atoms, 36 k-points): 15 s (bands at 17 k-points) and 17 s (bands at 10 k-points) on 4 vCPUs (Intel Xeon).", "HSE06 single point with band energies (12 atoms, 16 k-points, bands at 6 k-points): 13 s on 16 vCPUs (Intel Xeon).", "r²SCAN+SOC single point with band energies (12 atoms, 36 k-points, with a search for the band edges over many further k-points): 28 s on 16 vCPUs (Intel Xeon).", "r²SCAN+SOC single point with independent-particle optics (12 atoms, 45 k-points, 1,215-point k-mesh for the optics, 238 bands): 16 min on 16 vCPUs (Intel Xeon).", "r²SCAN single point with independent-particle optics (12 atoms, 45 k-points, 1,215-point k-mesh for the optics, 119 bands): 88 s on 16 vCPUs (Intel Xeon).", "r²SCAN single point with independent-particle optics (12 atoms, 54 k-points, 119 bands, k·p interpolation between the k-points): 2.4 min on 4 vCPUs (Intel Xeon).", "Together these used 5.0 vCPU-hours."]}}